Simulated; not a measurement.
{"formula": "Cs3La2AcSe6", "space_group": "C2/m", "property": "effective masses", "method": {"name": "r²SCAN+rVV10 without spin–orbit coupling or phonons, as the bare bands' conductivity masses, averaged over each edge's carriers at 300 K", "program": "The DFT code and BoltzTraP2 26.3.1", "known_error": "In our tests against HSE06 with spin–orbit coupling, r²SCAN's mean masses were 8% off for the electrons of 12 semiconductors and 13% off for the holes of nine, which were mostly too light."}, "notes": ["A carrier's mass is the harmonic mean over directions.", "The distance to the next band is the least at one k-point, among the states within 0.1 eV of the edge.", "Spin–orbit coupling on its heavy atoms can change the masses markedly.", "Coordinates of k are in the reciprocal axes of the conventional cell.", "The remaining notes are on the crystal's structure and ground state.", "The gap in r²SCAN+rVV10 is typically 20 to 30% too narrow, by our tests.", "With spin–orbit coupling a gap in r²SCAN+rVV10 is usually too narrow, so it needn't be nearer the real one than the gap without."], "structure": {"cell": {"a": 7.799, "b": 13.507, "c": 8.724, "beta": 107.34}, "sites": [["Cs", "2a", 0, 0, 0], ["Cs", "4g", 0, 0.3346, 0], ["La", "4h", 0, 0.1668, 0.5], ["Ac", "2d", 0, 0.5, 0.5], ["Se", "4i", 0.2241, 0, 0.6947], ["Se", "8j", 0.2355, 0.3296, 0.6953]], "relaxed_in": "r²SCAN+rVV10", "starting_structure": "a calculated one from the Alexandria database"}, "values": {"electron_mass_mₑ": 0.56, "electron_masses_by_direction_mₑ": {"at 5° from the normal to the ab plane": 0.61, "across that direction": 0.54}, "electron_density_of_states_mass_mₑ": 1.3, "effective_density_of_conduction_states_at_300_K_per_cm3": 3.8e+19, "conduction_bottom_at": "zone-boundary point k = (0, 1, 0)", "distance_to_the_next_conduction_band_eV": 0.29, "hole_mass_mₑ": 1.3, "hole_masses_by_direction_mₑ": {"along b": 1.0, "along a": 1.0, "normal to the ab plane": 2.9}, "hole_density_of_states_mass_mₑ": 2.7, "effective_density_of_valence_states_at_300_K_per_cm3": 1.1e+20, "valence_top_at": "Γ", "distance_to_the_next_valence_band_eV": 0.0}, "ground_state": {"method": "r²SCAN+rVV10", "program": "dft", "energy_above_hull_meV_per_atom": 2, "magnetic_order": "none"}, "notes_on_the_results": {"notes": ["Two bands meet at the valence top, to within 5 meV."]}, "run_times": {"this_property": ["r²SCAN+rVV10 single point with band energies, 5 runs (12 atoms, 3×3×3 k-mesh): from 18 s (bands at 46 k-points) to 1.7 min (bands at 320 k-points) on 16 vCPUs (Intel Xeon), summing to 5.8 min.", "r²SCAN+rVV10 single point with band energies (12 atoms, 3×3×3 k-mesh, bands at 5 k-points): 57 s on 4 vCPUs (Intel Xeon).", "BoltzTraP2, band interpolation and Boltzmann transport (12 atoms, 9 bands, 553 irreducible k-points): 31 s on 4 vCPUs (AMD EPYC).", "Together these used 98 vCPU-minutes."]}}